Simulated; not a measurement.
{"formula": "CsSrMn2Cl8", "space_group": "P-3", "property": "plasma frequency and Fermi velocity", "method": {"name": "r²SCAN+U+rVV10 (U = 1.7 eV on Mn)", "program": "The DFT code and BoltzTraP2 26.3.1", "known_error": "In our tests on 28 metals, its plasma frequencies missed the measured ones by 13% in the median and were mostly too high, most of all in the magnets Fe and FeSn, at 1.7 and 2.6 times the measured."}, "notes": ["BoltzTraP2 interpolated the bands from 266 irreducible k-points. The sums over the Fermi surface are at 300 K, without spin–orbit coupling. The plasma frequency is Drude's, unscreened. All electrons are taken to have one mean free path λ, which isn't calculated. Correlations that make electrons heavier are left out.", "These figures depend on the U, and this method can leave a real Mott insulator metallic.", "These are the figures of the magnetic order that is given, and can change much with that order.", "The remaining notes are on the crystal's structure and ground state.", "r²SCAN+U+rVV10 can choose the wrong magnetic order, or give one to a crystal that really has none."], "caution": "The crystal's structure or ground state is in some doubt; see the notes after the results.", "values": {"plasma_frequency_eV": 0.35, "rms_fermi_velocity_1e5_m_per_s": 0.45, "resistivity_times_mean_free_path_1e-16_ohm_m2": 189, "lowest_plasma_frequency_eV": 0.35, "highest_plasma_frequency_eV": 0.37, "resistivity_times_mean_free_path_along_best_axis_1e-16_ohm_m2": 185, "resistivity_times_mean_free_path_along_worst_axis_1e-16_ohm_m2": 197, "spin_polarisation_of_current_percent": 100}, "structure": {"cell": {"a": 6.584, "c": 9.458}, "sites": [["Cs", "1a", 0, 0, 0], ["Sr", "1b", 0, 0, 0.5], ["Mn", "2d", "1/3", "2/3", 0.2436], ["Cl", "2d", "1/3", "2/3", 0.0057], ["Cl", "6g", -0.0129, 0.3355, 0.3115]], "relaxed_in": "r²SCAN+U+rVV10 (U = 1.7 eV on Mn)", "starting_structure": "a calculated one from the Alexandria database"}, "ground_state": {"method": "r²SCAN+U+rVV10", "program": "dft", "energy_above_hull_meV_per_atom": 138, "magnetic_order": "ferromagnetic", "kind_of_order_is_decided_in_this_method": false}, "notes_on_the_results": {"notes": ["The plasma frequency is 0.35 eV in the ab plane and 0.37 along c, with a root mean square of 0.35.", "The resistivity times λ is 185 × 10⁻¹⁶ Ω m² in the ab plane and 197 along c, with a harmonic mean of 189.", "The mean plasma frequency is 0.35 eV for the majority spin and 0.00 eV for the minority spin, which add in squares. In these sums the two spins have 0.71 and 0.00 states per eV and atom. With one relaxation time, the current's spin polarisation is 100%, in favour of the majority spin.", "The remaining notes are on the crystal's structure and ground state.", "The magnetic order is undecided, since the lowest states are too close to rank with confidence.", "The ground state's Fermi level lies about 0.2 eV below a gap of about 4.1 eV, with 1 hole between them for every 12 atoms.", "The crystal comes out as a metal with its U, which suits insulators: a U favours moments, and an order of charges or orbitals that would open a gap can be missed."]}, "run_times": {"this_property": ["r²SCAN+U+rVV10 single point with band energies, 5 runs (12 atoms, 288 k-points, spin-polarised): from 21 s (bands at 38 k-points) to 75 s (bands at 320 k-points) on 16 vCPUs, summing to 3.8 min.", "BoltzTraP2, band interpolation and Boltzmann transport, 3 runs (12 atoms, 6 bands): from 2 s (38 irreducible k-points) to 3 s (266 irreducible k-points) on 4 vCPUs (AMD EPYC), summing to 8 s.", "Together these used 61 vCPU-minutes."]}}